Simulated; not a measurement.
{"formula": "Sc3CoIr2", "space_group": "Cmmm", "property": "plasma frequency and Fermi velocity", "method": {"name": "r²SCAN", "program": "The DFT code and BoltzTraP2 26.3.1", "known_error": "In our tests on 28 metals, its plasma frequencies missed the measured ones by 13% in the median and were mostly too high, most of all in the magnets Fe and FeSn, at 1.7 and 2.6 times the measured."}, "notes": ["BoltzTraP2 interpolated the bands from 478 irreducible k-points. The sums over the Fermi surface are at 300 K, without spin–orbit coupling. The plasma frequency is Drude's, unscreened. All electrons are taken to have one mean free path λ, which isn't calculated. Correlations that make electrons heavier are left out.", "These are the figures of the magnetic order that is given, and can change much with that order.", "The remaining notes are on the crystal's structure and ground state.", "r²SCAN puts the magnetic metals Cr, Fe and Co too low in energy beside many of their compounds, so one that has been made can seem unstable, most of all where that element is among its competing phases.", "r²SCAN can give a metal moments that are too large, or that the real one lacks, and can choose the wrong order."], "caution": "The crystal's structure or ground state is in some doubt; see the notes after the results.", "structure": {"cell": {"a": 4.506, "b": 13.513, "c": 6.407}, "sites": [["Sc", "4k", 0, 0, 0.247], ["Sc", "8n", 0, 0.3318, 0.2451], ["Co", "4i", 0, 0.1667, 0], ["Ir", "2b", 0.5, 0, 0], ["Ir", "2c", 0.5, 0, 0.5], ["Ir", "4j", 0, 0.1663, 0.5]], "relaxed_in": "r²SCAN", "starting_structure": "a calculated one from the Alexandria database"}, "values": {"plasma_frequency_eV": 3.43, "rms_fermi_velocity_1e5_m_per_s": 5.91, "resistivity_times_mean_free_path_1e-16_ohm_m2": 26.0, "lowest_plasma_frequency_eV": 3.26, "highest_plasma_frequency_eV": 3.54, "resistivity_times_mean_free_path_along_best_axis_1e-16_ohm_m2": 23.1, "resistivity_times_mean_free_path_along_worst_axis_1e-16_ohm_m2": 29.5, "spin_polarisation_of_current_percent": -4}, "ground_state": {"method": "r²SCAN", "program": "dft", "energy_above_hull_meV_per_atom": 14, "magnetic_order": "ferrimagnetic"}, "notes_on_the_results": {"notes": ["The plasma frequency is 3.54 eV along c, 3.47 along a and 3.26 along b, with a root mean square of 3.43.", "The resistivity times λ is 23.1 × 10⁻¹⁶ Ω m² along c, 26.2 along a and 29.5 along b, with a harmonic mean of 26.0.", "The mean plasma frequency is 2.38 eV for the majority spin and 2.47 eV for the minority spin, which add in squares. In these sums the two spins have 0.13 and 0.08 states per eV and atom, with root-mean-square velocities of 5.26 and 6.80 × 10⁵ m/s. With one relaxation time, the current's spin polarisation is 4%, in favour of the minority spin.", "The remaining notes are on the crystal's structure and ground state.", "Another structure of this formula, one built by analogy with a form of Sc₃RhIr₂, in space group P-3m1, lies 12 meV per atom below the crystal."]}, "run_times": {"this_property": ["r²SCAN single point with band energies, 5 runs (12 atoms, 480 k-points, spin-polarised): from 20 s (bands at 80 k-points) to 69 s (bands at 320 k-points) on 16 vCPUs, summing to 3.5 min.", "BoltzTraP2, band interpolation and Boltzmann transport, 3 runs (12 atoms, 12 bands): from 7 s (478 irreducible k-points) to 9 s (192 irreducible k-points) on 4 vCPUs (AMD EPYC), summing to 24 s.", "Together these used 57 vCPU-minutes."]}}